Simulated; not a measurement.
{"series": "exchange with a surface group, as the crystal changes (reaction: In(CH₃)₃(g) + NH₂* → NH(In(CH₃)₂)* + CH₄(g); face: (10-10); cover of the other sites: none; other atom's group: H)", "what_changes": "the crystal", "about": "These values are gathered from the members' own records, and the series may have further members that aren't given here. A pair of members is compared in the methods that have both. The methods disagree on it if two put it in opposite orders, each by more than any stated margin, and it's otherwise too close to tell if one is within that margin. Signs are counted likewise. A percentage is null where the mean size is within the margin. Agreement between methods doesn't show that they're right.", "quantities": [{"quantity": "the saddle's energy from the gas, in eV", "methods_and_checks": ["Plane-wave PAW DFT on slabs in the DFT code, with no zero-point terms. A learned potential proposed the structures, r²SCAN+rVV10 converged them, and any other method is a single point on those. This sort of step hasn't been checked against measurements. Where 17 of our saddles' energies from the gas were set against experiments, mostly for small molecules on silicon and metals, r²SCAN+rVV10 was off by 0.38 eV on average (70% of their mean size), and too low in 16. On the same structures the error was 0.30 eV (55%) in rev-vdW-DF2, 0.28 eV (51%) in RPBE. RPBE has no dispersion term, so can put a state that dispersion binds, as it does a large adsorbed molecule, far too high. The methods' agreement is therefore also counted without it."], "members": [{"member": "AlN, at a surface Al atom", "note": "Its own record lists a doubt. In its lowest product a fragment is also bonded to a further atom of the surface, and other members may have missed such a form.", "r²SCAN+rVV10": -0.69, "HSE06-D3(BJ)": -0.77, "rev-vdW-DF2": -0.4, "RPBE": 0.77, "ωB97M-V": -0.48}, {"member": "GaN, at a surface Ga atom", "note": "Its own record lists a doubt. In its lowest product a fragment is also bonded to a further atom of the surface, and other members may have missed such a form.", "r²SCAN+rVV10": 0.05, "HSE06-D3(BJ)": 0.01, "rev-vdW-DF2": 0.37, "RPBE": 1.42, "ωB97M-V": 0.27}, {"member": "InN, at a surface In atom", "note": "Its own record lists a doubt.", "r²SCAN+rVV10": -0.7, "HSE06-D3(BJ)": -0.7, "rev-vdW-DF2": -0.38, "RPBE": 0.77}], "agreement": {"margin": 0.03, "all methods but RPBE": {"on_each_member's_sign": {"agree": 2, "disagree": 0, "too_close_to_tell": 1}, "on_each_pair's_order": {"agree": 2, "disagree": 0, "too_close_to_tell": 1}}, "all methods": {"on_each_member's_sign": {"agree": 0, "disagree": 2, "too_close_to_tell": 1}, "on_each_pair's_order": {"agree": 2, "disagree": 0, "too_close_to_tell": 1}}, "HSE06-D3(BJ) against r²SCAN+rVV10": {"on_each_member's_sign": {"agree": 2, "disagree": 0, "too_close_to_tell": 1}, "on_each_pair's_order": {"agree": 2, "disagree": 0, "too_close_to_tell": 1}, "mean_difference": -0.04, "mean_absolute_difference_as_percent_of_the_mean_size": 8.3, "mean_absolute_difference_in_changes_between_members_as_percent_of_their_mean_size": 10.7}, "rev-vdW-DF2 against r²SCAN+rVV10": {"on_each_member's_sign": {"agree": 3, "disagree": 0}, "on_each_pair's_order": {"agree": 2, "disagree": 0, "too_close_to_tell": 1}, "mean_difference": 0.31, "mean_absolute_difference_as_percent_of_the_mean_size": 64.6, "mean_absolute_difference_in_changes_between_members_as_percent_of_their_mean_size": 4.0}, "ωB97M-V against r²SCAN+rVV10": {"on_each_member's_sign": {"agree": 2, "disagree": 0}, "on_each_pair's_order": {"agree": 1, "disagree": 0}, "mean_difference": 0.215, "mean_absolute_difference_as_percent_of_the_mean_size": 58.1, "mean_absolute_difference_in_changes_between_members_as_percent_of_their_mean_size": 1.4}, "RPBE against r²SCAN+rVV10": {"on_each_member's_sign": {"agree": 1, "disagree": 2}, "on_each_pair's_order": {"agree": 2, "disagree": 0, "too_close_to_tell": 1}, "mean_difference": 1.43, "mean_absolute_difference_as_percent_of_the_mean_size": 298.6, "mean_absolute_difference_in_changes_between_members_as_percent_of_their_mean_size": 13.3}}}, {"quantity": "the reaction energy, in eV", "methods_and_checks": ["Plane-wave PAW DFT on slabs in the DFT code, with no zero-point terms. A learned potential proposed the structures, r²SCAN+rVV10 converged them, and any other method is a single point on those. This sort of step hasn't been checked against measurements. Where 17 of our saddles' energies from the gas were set against experiments, mostly for small molecules on silicon and metals, r²SCAN+rVV10 was off by 0.38 eV on average (70% of their mean size), and too low in 16. On the same structures the error was 0.30 eV (55%) in rev-vdW-DF2, 0.28 eV (51%) in RPBE. RPBE has no dispersion term, so can put a state that dispersion binds, as it does a large adsorbed molecule, far too high. The methods' agreement is therefore also counted without it."], "members": [{"member": "AlN, at a surface Al atom", "note": "Its own record lists a doubt. In its lowest product a fragment is also bonded to a further atom of the surface, and other members may have missed such a form.", "r²SCAN+rVV10": -1.86, "HSE06-D3(BJ)": -1.98, "rev-vdW-DF2": -1.66, "RPBE": -0.93, "ωB97M-V": -1.88}, {"member": "GaN, at a surface Ga atom", "note": "Its own record lists a doubt. In its lowest product a fragment is also bonded to a further atom of the surface, and other members may have missed such a form.", "r²SCAN+rVV10": -1.81, "HSE06-D3(BJ)": -1.87, "rev-vdW-DF2": -1.6, "RPBE": -0.88, "ωB97M-V": -1.81}, {"member": "InN, at a surface In atom", "note": "Its own record lists a doubt.", "r²SCAN+rVV10": -1.86, "HSE06-D3(BJ)": -1.9, "rev-vdW-DF2": -1.6, "RPBE": -0.89}], "agreement": {"margin": 0.03, "all methods but RPBE": {"on_each_member's_sign": {"agree": 3, "disagree": 0}, "on_each_pair's_order": {"agree": 1, "disagree": 0, "too_close_to_tell": 2}}, "all methods": {"on_each_member's_sign": {"agree": 3, "disagree": 0}, "on_each_pair's_order": {"agree": 1, "disagree": 0, "too_close_to_tell": 2}}, "HSE06-D3(BJ) against r²SCAN+rVV10": {"on_each_member's_sign": {"agree": 3, "disagree": 0}, "on_each_pair's_order": {"agree": 1, "disagree": 0, "too_close_to_tell": 2}, "mean_difference": -0.0733, "mean_absolute_difference_as_percent_of_the_mean_size": 4.0, "mean_absolute_difference_in_changes_between_members_as_percent_of_their_mean_size": 160.0}, "rev-vdW-DF2 against r²SCAN+rVV10": {"on_each_member's_sign": {"agree": 3, "disagree": 0}, "on_each_pair's_order": {"agree": 1, "disagree": 0, "too_close_to_tell": 2}, "mean_difference": 0.223, "mean_absolute_difference_as_percent_of_the_mean_size": 12.1, "mean_absolute_difference_in_changes_between_members_as_percent_of_their_mean_size": 120.0}, "ωB97M-V against r²SCAN+rVV10": {"on_each_member's_sign": {"agree": 2, "disagree": 0}, "on_each_pair's_order": {"agree": 1, "disagree": 0}, "mean_difference": -0.01, "mean_absolute_difference_as_percent_of_the_mean_size": 0.5, "mean_absolute_difference_in_changes_between_members_as_percent_of_their_mean_size": 40.0}, "RPBE against r²SCAN+rVV10": {"on_each_member's_sign": {"agree": 3, "disagree": 0}, "on_each_pair's_order": {"agree": 1, "disagree": 0, "too_close_to_tell": 2}, "mean_difference": 0.943, "mean_absolute_difference_as_percent_of_the_mean_size": 51.2, "mean_absolute_difference_in_changes_between_members_as_percent_of_their_mean_size": 80.0}}}]}